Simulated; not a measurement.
{"title": "The residual resistivity of W (bcc) with Si on sites of W, 6.0 for each 100 of all its sites", "composition, at.%": {"W": 94.0, "Si": 6.0}, "the perfect crystal": "W (bcc), Im-3m (229)", "series": ["The residual resistivity of W (bcc) with Si on sites of W", "The residual resistivity of W (bcc) with defects, about 6 for each 100 of all the crystal's sites", "The residual resistivity of metals with Si on sites of the host, about 6 for each 100 of all the crystal's sites"], "method": "The Kubo–Greenwood formula, summed by our own script on the levels and velocities of plane-wave PAW DFT in VASP 6.6.1, in r²SCAN, PBEsol and LDA, all on structures that PBEsol relaxed at 400 eV on 2×2×2 k-points. Each method has one self-consistent run on each cell, on 8 other inequivalent k-points, at 400 eV, with a Gaussian smearing of 0.1 eV and the PBE PAW datasets Si and W. The runs have no spin, and no moments were tried. A periodic cell conducts perfectly by itself, so each one's conductivity, as a mean over directions, was summed with an added scattering rate η of 0.1 to 0.5 eV (a Lorentzian's half width), and fitted to 1/(ρ + aη) + cη. The result is the cells' mean ρ, and the extrapolation is our own. The atoms are at rest, so it leaves out phonons, as well as grain boundaries, surfaces, spin–orbit coupling and localisation beyond the cell.", "structures found by": "Three supercells of different shapes each had 200 W sites. In each, 12 random W atoms were replaced by Si. Each cell was shaken and relaxed on the learned potential PET-MAD, and PBEsol then relaxed its atoms and its cell. The disorder is frozen in, and wasn't annealed. We didn't calculate whether the crystal would hold so much, or would hold it in this form, so a real film may instead have other defects, clusters or a second phase.", "our tests": "We compared about 680 of our results with about 3 defects for each 100 sites, in PBEsol, with the dilute limit by another method and program, which they needn't match exactly. In hosts with ample carriers, about 530 defects with no spin gave a median of 0.99 times that limit, with four fifths between 0.78 and 1.22 times, and all between 0.3 and 2.5. Another 70 weak scatterers, whose limit is under 5 µΩ·cm, gave 0.8 to 2.3 times, and 34 that were run with spin 0.2 to 1.9. In semimetals and other hosts with few carriers, 46 gave 0.1 to 3.3 times. That leaves out the cases that we call unresolved and ten whose guests lay in another place, and no larger amount was compared. The functionals share these errors, so their spread is no bound on them.", "lab check": "This method narrowly passed its lab check on crystals. r²SCAN (or PBEsol, for three with moments) was off by a factor of 1.32 on average, where our limit for passing is 1.35, against the measured residual resistivities of 21 crystals with 2 to 26% of vacancies or solutes. It gave 0.6 to 1.3 times the measured value, but 3.5 times for one nitride whose perfect crystal is unstable. It put in the right order all ten pairs that differ only in amount, and whose measured values differ by over 20%. None had interstitials or exchanged atoms, and none was of NiAl, TiN, Ru, Mo, Rh or Ir.", "doubts": ["Spin–orbit coupling, which these values lack, raised the resistivity of a lone defect of their sort by 50% in our other runs."], "results": {"r²SCAN": {"the residual resistivity, in µΩ·cm": 69.9, "the same from each cell alone, µΩ·cm": [71.1, 66.8, 71.6], "the same from η of 0.2 to 0.6 eV, µΩ·cm": 73.0, "the same for the perfect crystal, which should give zero, µΩ·cm": 0.1, "states at the Fermi level, per eV and atom": 0.37, "the perfect crystal's states there": 0.4}, "PBEsol": {"the residual resistivity, in µΩ·cm": 60.5, "the same from each cell alone, µΩ·cm": [61.4, 57.5, 62.6], "the same from η of 0.2 to 0.6 eV, µΩ·cm": 63.7, "the same for the perfect crystal, which should give zero, µΩ·cm": 0.1, "states at the Fermi level, per eV and atom": 0.41, "the perfect crystal's states there": 0.44}, "LDA": {"the residual resistivity, in µΩ·cm": 55.4, "the same from each cell alone, µΩ·cm": [56.4, 53.8, 56.0], "the same from η of 0.2 to 0.6 eV, µΩ·cm": 58.8, "the same for the perfect crystal, which should give zero, µΩ·cm": 0.1, "states at the Fermi level, per eV and atom": 0.43, "the perfect crystal's states there": 0.45}}, "the methods' range, as % of their mean": 23, "the resistivity over the number of defects for each 100 of all the sites, µΩ·cm": {"r²SCAN": 12, "PBEsol": 10, "LDA": 9.2}, "each element's rough share of the states at the Fermi level within the atoms' spheres, in r²SCAN, %": {"W": 99, "Si": 1}, "the relaxed cells, in PBEsol": {"density, g/cm³": 18.9, "the perfect crystal's density, g/cm³": 19.7, "swelling over the perfect crystal with as many sites, % by volume (unsure by 0.5 points or more)": -1.1, "the largest principal strain of any cell against the perfect crystal, at equal volumes, % (unsure by up to 2 points)": 0.1, "rms move of the atoms from their sites, Å": 0.02, "shortest and typical distance from an atom of the first element to the nearest of the second, Å": {"Si–Si": [2.78, 3.3], "Si–W": [2.63, 2.68], "W–W": [2.65, 2.7]}}, "the first cell": {"vectors, Å": [[-3.135, -6.273, -12.539], [3.131, -12.522, 6.258], [-14.085, -1.564, 4.694]], "atoms, Å": [["Si", -4.71, -17.21, -4.73], ["Si", -7.83, -17.22, 1.57], ["Si", -1.62, -14.16, -1.64], ["Si", 0.04, -12.48, 0.04], ["Si", -9.38, -9.44, 0.0], ["Si", -9.38, -6.22, 0.0], ["Si", -9.38, -12.52, 6.26], ["Si", -1.57, -4.69, -1.63], ["Si", 0.0, -9.38, 3.12], ["Si", -4.69, -7.83, 4.69], ["Si", -1.58, -4.71, 1.61], ["Si", -10.97, -4.7, 4.68], ["W", -9.4, -18.79, -3.16], ["W", -7.8, -17.23, -4.71], ["W", -6.26, -15.66, -6.29], ["W", -6.27, -18.8, -3.14], ["W", -3.13, -15.67, -6.31], ["W", -1.57, -14.1, -7.83], ["W", -1.59, -17.25, -4.72], ["W", -14.09, -14.1, -4.72], ["W", -12.54, -12.56, -6.29], ["W", -14.09, -17.24, -1.59], ["W", -12.52, -15.66, -3.15], ["W", -10.96, -14.09, -4.72], ["W", -9.4, -12.53, -6.28], ["W", -7.84, -11.0, -7.84], ["W", -6.27, -9.4, -9.41], ["W", -4.71, -7.87, -10.98], ["W", -12.54, -18.79, -0.03], ["W", -10.96, -17.25, -1.58], ["W", -9.4, -15.67, -3.15], ["W", -7.83, -14.1, -4.74], ["W", -6.26, -12.53, -6.27], ["W", -4.7, -10.97, -7.87], ["W", -3.13, -9.41, -9.4], ["W", -7.83, -17.23, -1.56], ["W", -6.27, -15.67, -3.15], ["W", -4.7, -14.13, -4.71], ["W", -3.13, -12.54, -6.28], ["W", -1.57, -10.97, -7.84], ["W", -4.7, -17.24, -1.61], ["W", -3.14, -15.67, -3.17], ["W", -1.57, -14.11, -4.69], ["W", 0.0, -15.67, -3.15], ["W", -15.67, -9.4, -6.28], ["W", -14.09, -7.87, -7.84], ["W", -14.08, -10.97, -4.74], ["W", -12.52, -9.41, -6.27], ["W", -10.96, -7.84, -7.85], ["W", -14.09, -14.1, -1.58], ["W", -12.52, -12.53, -3.14], ["W", -10.96, -10.96, -4.72], ["W", -9.39, -9.4, -6.27], ["W", -7.83, -7.85, -7.84], ["W", -6.26, -6.28, -9.4], ["W", -12.53, -15.66, -0.01], ["W", -10.96, -14.11, -1.58], ["W", -9.39, -12.54, -3.14], ["W", -7.83, -10.97, -4.71], ["W", -6.27, -9.4, -6.27], ["W", -4.7, -7.82, -7.84], ["W", -3.13, -6.28, -9.42], ["W", -10.93, -17.22, 1.56], ["W", -9.4, -15.65, -0.02], ["W", -7.81, -14.11, -1.59], ["W", -6.26, -12.53, -3.14], ["W", -4.7, -10.98, -4.72], ["W", -3.14, -9.4, -6.26], ["W", -1.57, -7.84, -7.84], ["W", -6.26, -15.66, -0.01], ["W", -4.68, -14.1, -1.58], ["W", -3.13, -12.53, -3.14], ["W", -1.57, -10.97, -4.71], ["W", -3.13, -15.66, -0.01], ["W", -0.01, -12.53, -3.12], ["W", -0.01, -15.63, -0.02], ["W", -14.09, -7.83, -4.71], ["W", -12.53, -6.27, -6.27], ["W", -14.09, -10.96, -1.58], ["W", -12.52, -9.39, -3.13], ["W", -10.96, -7.82, -4.72], ["W", -9.39, -6.27, -6.26], ["W", -12.53, -12.54, -0.01], ["W", -10.96, -10.98, -1.58], ["W", -9.4, -9.4, -3.11], ["W", -7.83, -7.83, -4.71], ["W", -6.26, -6.27, -6.27], ["W", -4.7, -4.68, -7.84], ["W", -12.54, -15.65, 3.12], ["W", -10.96, -14.09, 1.56], ["W", -9.4, -12.5, 0.0], ["W", -7.82, -10.97, -1.58], ["W", -6.26, -9.39, -3.13], ["W", -4.7, -7.83, -4.7], ["W", -3.13, -6.26, -6.28], ["W", -9.4, -15.65, 3.13], ["W", -7.83, -14.12, 1.55], ["W", -6.25, -12.53, -0.01], ["W", -4.69, -10.97, -1.57], ["W", -3.13, -9.39, -3.13], ["W", -1.56, -7.83, -4.71], ["W", -6.25, -15.65, 3.13], ["W", -4.69, -14.09, 1.56], ["W", -3.1, -12.52, -0.01], ["W", -1.56, -10.95, -1.57], ["W", -14.08, -10.96, 1.58], ["W", -1.56, -14.08, 1.53], ["W", 1.57, -14.08, 1.56], ["W", -15.65, -6.27, -3.14], ["W", -14.08, -7.82, -1.58], ["W", -12.52, -6.27, -3.13], ["W", -12.49, -9.39, 0.0], ["W", -10.95, -7.83, -1.57], ["W", -9.39, -6.26, -3.1], ["W", -7.84, -4.7, -4.72], ["W", -12.52, -12.52, 3.13], ["W", -10.96, -10.98, 1.57], ["W", -7.82, -7.83, -1.57], ["W", -6.27, -6.26, -3.13], ["W", -4.7, -4.7, -4.71], ["W", -10.97, -14.08, 4.69], ["W", -9.39, -12.52, 3.15], ["W", -7.81, -10.98, 1.57], ["W", -6.29, -9.39, -0.01], ["W", -4.68, -7.82, -1.55], ["W", -3.14, -6.26, -3.15], ["W", -1.55, -4.7, -4.68], ["W", -9.39, -15.63, 6.25], ["W", -7.82, -14.09, 4.68], ["W", -6.26, -12.52, 3.12], ["W", -4.69, -10.96, 1.55], ["W", -3.14, -9.39, 0.0], ["W", -1.56, -7.8, -1.57], ["W", -4.68, -14.07, 4.69], ["W", -3.13, -12.52, 3.12], ["W", -1.56, -10.94, 1.57], ["W", -0.01, -9.41, 0.02], ["W", -1.56, -14.09, 4.69], ["W", 0.0, -12.49, 3.1], ["W", -12.5, -12.5, 6.26], ["W", -14.09, -4.69, -1.58], ["W", -14.08, -7.83, 1.55], ["W", -12.49, -6.25, 0.0], ["W", -10.96, -4.7, -1.58], ["W", -12.52, -9.38, 3.13], ["W", -10.95, -7.83, 1.56], ["W", -7.81, -4.69, -1.58], ["W", -6.25, -3.13, -3.13], ["W", -10.96, -10.94, 4.69], ["W", -9.4, -9.4, 3.09], ["W", -7.82, -7.83, 1.56], ["W", -6.29, -6.26, -0.01], ["W", -4.66, -4.69, -1.57], ["W", -3.14, -3.1, -3.15], ["W", -10.96, -14.09, 7.82], ["W", -7.82, -10.95, 4.68], ["W", -6.27, -9.39, 3.11], ["W", -4.68, -7.82, 1.58], ["W", -3.14, -6.26, -0.01], ["W", -7.82, -14.09, 7.83], ["W", -6.28, -12.54, 6.25], ["W", -4.69, -10.94, 4.69], ["W", -3.12, -9.4, 3.12], ["W", -1.56, -7.79, 1.56], ["W", 0.0, -6.27, -0.01], ["W", -3.13, -12.53, 6.25], ["W", -1.56, -10.96, 4.71], ["W", 0.01, -12.52, 6.23], ["W", 1.57, -10.97, 4.69], ["W", -14.08, -4.69, 1.54], ["W", -12.55, -6.27, 3.12], ["W", -10.96, -4.69, 1.58], ["W", -9.39, -3.15, 0.0], ["W", -12.52, -9.38, 6.25], ["W", -10.95, -7.8, 4.69], ["W", -9.4, -6.26, 3.09], ["W", -7.81, -4.7, 1.57], ["W", -6.26, -3.13, 0.0], ["W", -10.98, -10.95, 7.83], ["W", -9.4, -9.42, 6.24], ["W", -7.81, -7.82, 4.69], ["W", -6.27, -6.27, 3.12], ["W", -4.66, -4.69, 1.56], ["W", -3.12, -3.14, -0.01], ["W", -1.56, -1.6, -1.57], ["W", -9.39, -12.53, 9.37], ["W", -7.82, -10.95, 7.82], ["W", -6.27, -9.4, 6.25], ["W", -3.13, -6.27, 3.14], ["W", 0.01, -3.14, -0.01], ["W", -1.59, -7.83, 4.7], ["W", 0.01, -6.29, 3.13], ["W", -12.54, -3.13, 3.12], ["W", -12.56, -6.26, 6.25], ["W", -9.39, -3.12, 3.12], ["W", -7.82, -1.57, 1.56], ["W", -7.85, -4.7, 4.69], ["W", -6.26, -3.14, 3.13], ["W", -4.69, -1.55, 1.56], ["W", -10.95, -14.09, 10.95]]}, "run_times": ["relaxations with the learned potential PET-MAD, and not DFT, 4 runs (200 atoms): 22 to 26 s each on 4 vCPUs (AMD EPYC, Intel Xeon).", "PBEsol relaxation, in VASP, 4 runs (200 atoms): 775 to 2,095 s each on 32 vCPUs (AMD EPYC).", "r²SCAN single point with optical matrix elements, in VASP, 6 runs (200 atoms): 1,555 to 3,329 s each on 32 vCPUs (AMD EPYC, Intel Xeon).", "PBEsol single point with optical matrix elements, in VASP, 6 runs (200 atoms): 965 to 1,886 s each on 32 vCPUs (AMD EPYC, Intel Xeon).", "LDA single point with optical matrix elements, in VASP, 6 runs (200 atoms): 1,051 to 2,267 s each on 32 vCPUs (AMD EPYC, Intel Xeon)."]}